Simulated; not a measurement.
{"fragment": "CH3CH2OH", "formula": "C2H6O", "covered_by": "C6H6*, 3 in the cell, or 1.7 a nm²", "abbreviations": {"C6H6": "benzene, C6H6"}, "face": "Mo(110)", "about": "Part of a network of reactions for the thermal atomic layer deposition of Mo on itself. The slab was cut from the crystal at rev-vdW-DF2's lattice (a = 3.149 Å), and is 6.7 Å thick, with its lowest 50% of atoms held. In rev-vdW-DF2's tests of this slab with Cl, CO and an adatom, a finer k-mesh than the energies' moved an energy of adsorption by up to 0.03 eV (1.5%), a wider cell (where the site was the same) by 0.02 eV (0.8%), and more held layers by 0.02 eV (0.9%), where the percentages are of those energies' mean size. ", "method": "Plane-wave PAW DFT in our DFT code. rev-vdW-DF2 made the structures and vibrations, from starts that learned potentials proposed, and r²SCAN+rVV10, optB88-vdW and RPBE are single points on those structures. optB88-vdW is close kin to rev-vdW-DF2, so their agreement shows little. RPBE has no dispersion, so it binds large fragments too weakly, to the slab and to each other. A star marks what is adsorbed. Energies are electronic, with no zero-point energy unless they say so. PET-MAD ran with D3 dispersion. The slab is Mo100, with its lowest 50 atoms held, in a cell of 1.75 nm² by 25 Å, with a dipole correction. Its k-mesh is 2×2 shifted for structures and 3×3 for energies, which are extrapolated from a Gaussian smearing of 0.2 eV. Each energy had a search for lower electronic states. rev-vdW-DF2's also tested for a magnet, and the other methods have spin only where it found one. In a bond or a structure the slab's atoms are marked (s) and the layer's (l), and z is from the slab's highest atom under the layer alone. Atoms count as bonded within 1.22 times the sum of their covalent radii plus 0.1 Å, and hollows of different stacking aren't told apart. Wavenumbers are with the slab held still, so by the reduced mass the stretch of a bond to one of its atoms is too low, by up to about half where that atom is much the lighter. The layer is held still too, so the stretch of a heavy atom's bond to one of its light atoms can be several times too low. The layer's copies are spectators, and whatever the equation names is added to them. Every structure has that same count, which stay whole on the slab but are arranged anew, and its energy is taken against the layer alone, as its own search arranged it, which needn't be the lowest way. What is added can squeeze the spectators into the rest of a small cell, which can cost more than on a wide face at this coverage. Only a metal atom that is added, bare or in a complex, may bond to spectators, and not if one of its ligands is their like. Any other bond to one counts as another species, and so as another step. Whether such a layer would form, or last at a process's temperature, isn't tested here.", "the_layer_alone_in_rev-vdW-DF2": {"copies_by_their_bonds": {"C to 1 Mo (×3); C to 2 Mo (×2); C to 3 Mo": 3}}, "known_errors": ["Against 9 binding energies of H, O and small molecules on Ru, Rh and Ir, derived from measurements, the mean absolute error was 0.33 eV (29% of the mean size) in rev-vdW-DF2, 0.49 (43%) in r²SCAN+rVV10, 0.33 (29%) in optB88-vdW and 0.29 (25%) in RPBE. In rev-vdW-DF2, all of them were too strong. RPBE's error is mostly that of NH₃ and two alkanes, which it binds too weakly or not at all. In rev-vdW-DF2, 7 differences between them of over 0.2 eV (0.61 on average) were 25% off, and 100% had the right sign. So rev-vdW-DF2 missed our pass mark (0.2 eV and 25%, with differences under 50% off and 85% right in sign). Trends between faces are barely tested. No measured case had a halogen, a precursor or a large ligand, or was on Mo or a compound.", "That check is of clean faces. Among spectators only two values were checked, water's binding among O on Ru and CO's barrier to burning among O on Rh (with 0.44 of a layer, against the measured 0.5), and the mean absolute error was 0.18 eV (20% of the mean size) in rev-vdW-DF2, 0.33 (37%) in r²SCAN+rVV10, 0.18 (21%) in optB88-vdW and 0.27 (30%) in RPBE. These are too few for a pass.", "A lower arrangement may exist. A fragment that is no step's reactant has seldom had such a start.", "Of 161 random states and tops on covered faces, a search twice as long from another seed found one lower by over 0.1 eV for 29 (18%), by 1.12 eV at most, and only a higher one for 25. It found one for 1 of the 2 that had none.", "In 14 random cases with no spin in the narrower cells, VASP's r²SCAN+rVV10 gave the saddles' heights over their two ends within 0.008 eV of this program's on average (1.0% of their mean size), and 0.04 eV at worst."], "search": "The learned potential PET-MAD relaxed 73 starts, and then 32 changes to the lowest. Another learned potential relaxed the lowest again. DFT relaxed 4 of the proposed structures.", "reaction": "CH3CH2OH(g) → CH3CH2OH*", "its_energy_eV": {"covered": {"rev-vdW-DF2": -0.75, "r²SCAN+rVV10": -0.87, "optB88-vdW": -0.81, "RPBE": 0.22, "range": "1.09 eV, 165% of their mean size (0.12 eV without RPBE)", "signs": "differ, but only by RPBE's"}, "clean": {"rev-vdW-DF2": -0.92, "r²SCAN+rVV10": -1.08, "optB88-vdW": -0.96, "RPBE": -0.14}}, "rise_from_the_clean_face_eV": {"rev-vdW-DF2": 0.18, "r²SCAN+rVV10": 0.21, "optB88-vdW": 0.15, "RPBE": 0.36, "range": "0.21 eV, 93% of their mean size (0.06 eV without RPBE)", "signs": "agree"}, "in_rev-vdW-DF2": {"bonded": "O to 2 Mo", "bonded_on_the_clean_face": "O to 2 Mo", "bonds_to_the_slab_Å": {"O8–Mo(s)": [2.37, 2.41]}, "own_bonds_Å": {"C1–H2": 1.1, "C1–H3": 1.1, "C1–H4": 1.1, "C1–C5": 1.51, "C5–H6": 1.1, "C5–H7": 1.1, "C5–O8": 1.47, "O8–H9": 1.0}, "bader_charge_e": -0.1, "bader_charges_e": {"C1": 0.02, "H2": 0.0, "H3": 0.01, "H4": 0.01, "C5": 0.41, "H6": 0.03, "H7": 0.02, "O8": -1.13, "H9": 0.53}, "work_function_eV": {"the_layer_alone": 3.73, "with_it": 3.41}, "wavenumbers_cm-1": "57 65 96 138 165 210 290 438 499 771 806 972 1012 1077 1190 1268 1325 1355 1421 1426 1445 2930 2939 2985 3005 3009 3185", "to_the_nearest_spectators_Å": ["H3–H(l) 2.49", "H9–H(l) 2.78", "H6–H(l) 2.92"], "structure_Å": "C1 0.00 0.00 3.82; H2 -0.14 -1.04 4.16; H3 -0.85 0.27 3.17; H4 -0.01 0.66 4.70; C5 1.30 0.16 3.06; H6 1.43 1.19 2.67; H7 2.19 -0.11 3.65; O8 1.30 -0.68 1.85; H9 1.53 -1.63 2.05; Mo(s) -0.10 -0.52 -0.10; Mo(s) 2.64 -0.58 -0.10; H(l) -3.03 -0.31 2.12; H(l) -0.17 -3.78 2.51; H(l) -0.76 3.10 2.45"}, "notes": ["Some of the clean face's values are from a cell of another width."], "run_times": ["a search for a fragment's layers with the learned potential PET-MAD (172 atoms): 2,164 s on 16 vCPUs (Intel Xeon).", "anneals by molecular dynamics, and relaxations with a learned potential, and not DFT (136 atoms): 90 s on one shared H100.", "relaxations with a learned potential, and not DFT, 2 runs (136 to 145 atoms): 2 s each on one shared H100.", "rev-vdW-DF2 relaxation of a slab in our DFT code, 8 runs (136 to 145 atoms): 226 to 1,838 s each on 16 vCPUs (AMD EPYC, Intel Xeon).", "rev-vdW-DF2 single point on a slab in our DFT code, with a search for lower electronic states, 4 runs (136 to 145 atoms): 68 to 2,240 s each on 16 vCPUs (AMD EPYC, Intel Xeon).", "a search for a fragment's poses with the learned potential PET-MAD (109 atoms): 485 s on 16 vCPUs (AMD EPYC).", "a search for a fragment's poses among spectators with the learned potential PET-MAD (145 atoms): 620 s on 16 vCPUs (AMD EPYC).", "r²SCAN+rVV10 single point on a slab in our DFT code, with a search for lower electronic states, 2 runs (136 to 145 atoms): 278 to 647 s each on 16 vCPUs (AMD EPYC, Intel Xeon).", "optB88-vdW single point on a slab in our DFT code, with a search for lower electronic states, 2 runs (136 to 145 atoms): 112 to 357 s each on 16 vCPUs (AMD EPYC, Intel Xeon).", "RPBE single point on a slab in our DFT code, with a search for lower electronic states, 2 runs (136 to 145 atoms): 104 to 366 s each on 16 vCPUs (AMD EPYC, Intel Xeon).", "rev-vdW-DF2 force constants of an adsorbate by finite differences in our DFT code, 2 runs (145 atoms): 1,425 to 1,859 s each on 16 vCPUs (Intel Xeon)."]}